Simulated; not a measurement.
{"formula": "ScHf5Ir6", "space_group": "Immm", "property": "relaxed structure and formation energy", "method": {"name": "r²SCAN", "program": "dft", "known_error": "On alloys and other crystals with few anions or none in our tests, it missed measured formation enthalpies by 0.05 eV per atom and volumes by 1.5% on average. Its competing phases and elements may have used any of our builds. Put on one zero, their energies agreed within 0.13 meV per atom in nine of ten, but about one magnetic run in fifty ended in another state."}, "notes": ["A learned potential took the relaxation's first steps, and DFT finished it. No distortion of lower symmetry was looked for, except any that an order of spins or orbitals brings, so the crystal may be unstable against one.", "The values with spin–orbit coupling rest on a further run, with no atom moved. All the others leave it out.", "The hull is built from a list of measured and predicted phases of these elements, in the same method. Most of those were relaxed by a learned potential and then loosely by DFT, which in a few left the potential's cell as it was.", "In our tests the cohesive energies of 22 transition metals missed by 0.4 eV per atom on average, and a compound carries its elements' errors in proportion.", "The states at the Fermi level are averaged over about 0.1 eV.", "A label such as Hf1 counts that element's sites, in the structure's order.", "The formation energy is relative to hcp Sc (ferromagnetic in r²SCAN, unlike the real metal; the moments lower that metal by about 40 meV per Sc atom), hcp Hf and fcc Ir.", "Our list of phases has no other structure of this formula, so none was compared."], "values": {"formation_energy_eV_per_atom": -0.992, "energy_above_hull_meV_per_atom": 72, "cohesive_energy_eV_per_atom": 7.54, "band_gap_eV": 0.0, "states_at_fermi_level_per_eV_per_atom": 0.67, "unenhanced_sommerfeld_coefficient_mJ_per_K2_per_mol_of_atoms": 1.57, "density_g_per_cm3": 16.8, "volume_Å3_per_atom": 17.22, "magnetic_order": "none", "formation_energy_with_spin_orbit_eV_per_atom": -0.993, "band_gap_with_spin_orbit_eV": 0.0, "states_at_fermi_level_with_spin_orbit_per_eV_per_atom": 0.65, "dimensions_of_bonding": 3, "is_polar": false, "nearest_neighbours_Å": {"Hf–Ir": 2.75, "Sc–Ir": 2.89}, "neighbours": {"Sc": "8 Ir (4 at 2.89 and 4 at 2.94 Å) and 6 Hf (4 at 2.99 and 2 at 3.60 Å)", "Hf1": "8 Ir (4 at 2.75 and 4 at 2.78 Å), 4 Hf at 3.17 Å and 2 Sc at 3.60 Å", "Hf2": "8 Ir (2 at 2.78, 4 at 2.79 and 2 at 2.82 Å) and 6 Hf (2 at 3.12, 2 at 3.17 and 2 at 3.61 Å)", "Hf3": "8 Ir (2 at 2.81, 2 at 2.88 and 4 at 2.90 Å), 2 Sc at 2.99 Å and 4 Hf (2 at 3.12 and 2 at 3.61 Å)", "Ir1": "6 Hf (2 at 2.75, 2 at 2.81 and 2 at 2.82 Å), 2 Sc at 2.94 Å and 4 Ir at 3.10 Å", "Ir2": "7 Hf at 2.78 to 2.90 Å, 1 Sc at 2.89 Å and 4 Ir (2 at 3.08 and 2 at 3.10 Å)"}, "lowest_mixture_of_other_formulas": [{"formula": "HfIr", "space_group": "Cmcm", "share_of_atoms": 0.833, "formation_energy_eV_per_atom": -1.053, "structure_is_by_analogy": true}, {"formula": "ScIr", "space_group": "Pm-3m", "share_of_atoms": 0.167, "formation_energy_eV_per_atom": -1.122, "structure_is_from": "the Materials Project"}], "energy_above_that_mixture_meV_per_atom": 72}, "structure": {"cell": {"a": 4.401, "b": 7.2, "c": 13.046}, "sites": [["Sc", "2a", 0, 0, 0], ["Hf", "2d", 0.5, 0, 0.5], ["Hf", "4i", 0, 0, 0.3246], ["Hf", "4j", 0.5, 0, 0.1552], ["Ir", "4h", 0, 0.2295, 0.5], ["Ir", "8l", 0, 0.2619, 0.1679]], "relaxed_in": "r²SCAN", "before_relaxation": {"source": "a calculated one from the Alexandria database", "space_group": "Immm", "cell": {"a": 4.428, "b": 7.148, "c": 13.18}, "sites": [["Sc", "2a", 0, 0, 0], ["Hf", "2d", 0.5, 0, 0.5], ["Hf", "4i", 0, 0, 0.3384], ["Hf", "4j", 0.5, 0, 0.1698], ["Ir", "4h", 0, 0.2596, 0.5], ["Ir", "8l", 0, 0.2444, 0.1674]]}}, "notes_on_the_results": {"notes": ["No lower state came from starting with parallel spins."]}, "run_times": {"relaxation_and_ground_state": ["The learned potential PET-MAD, first guess at the structure, which DFT may not use (12 atoms): 12 s on 4 vCPUs (AMD EPYC).", "r²SCAN single point, 4 runs (12 atoms): from 20 s (160 k-points, light settings) to 39 s (160 k-points, spin-polarised, light settings) on 4 vCPUs (Intel Xeon), summing to 2.0 min.", "r²SCAN single point (12 atoms, 480 k-points): 15 s on 16 vCPUs (Intel Xeon).", "r²SCAN relaxation (12 atoms, 192 k-points, 9 steps): 19 s on 16 vCPUs (Intel Xeon).", "r²SCAN single point with band energies (12 atoms, 243 k-points, bands at 193 k-points): 17 s on 16 vCPUs (Intel Xeon).", "r²SCAN single point with density of states (12 atoms, 135 k-points, 1,080-point k-mesh for the density of states): 13 s on 16 vCPUs (Intel Xeon).", "r²SCAN+SOC single point with density of states (12 atoms, 135 k-points, 1,080-point k-mesh for the density of states): 95 s on 16 vCPUs (Intel Xeon).", "Together these used 51 vCPU-minutes."]}}